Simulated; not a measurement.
{"formula": "Nb3V4Sn2", "space_group": "P-3m1", "property": "electric field gradients and quadrupole couplings", "method": {"name": "r²SCAN", "program": "dft", "known_error": "In our tests on 74 crystals, none a known magnet or with a U, 83 quadrupole couplings lay typically 10% from the measured ones, but small ones can be far off, and in four salts with nearly degenerate d orbitals Fe's Mössbauer splittings were mostly 1.6 to 3 times too large."}, "notes": ["The gradients are for atoms at rest. Vzz is the tensor's principal value of largest size. A coupling is the size of eQVzz/h, for the isotope's tabulated quadrupole moment Q (Stone, IAEA, INDC(NDS)-0833, 2021). A site's number counts its element's sites in the structure's order.", "Spin–orbit coupling is left out, which can move the gradients at and beside Sn. In our tests it moved some heavy elements' by next to nothing, and Bi's in Bi₂Se₃ by over half.", "The gradients are those of the magnetic state, whose order, uneven filling of the orbitals or slight distortion can give a site a gradient or an asymmetry that the structure's symmetry forbids. Where it makes a site's atoms differ, the largest is given. An NQR line leaves out the hyperfine field of that order, which would split it.", "The remaining notes are on the crystal's structure and ground state.", "r²SCAN can give a metal moments that are too large, or that the real one lacks, and can choose the wrong order.", "r²SCAN's large moments on V made several metals' volumes over 5% too large in our tests."], "caution": "Some of these results are doubtful; see the notes after them.", "structure": {"cell": {"a": 4.55, "c": 8.469}, "sites": [["Nb", "1a", 0, 0, 0], ["Nb", "2d", "1/3", "2/3", 0.4307], ["V", "2c", 0, 0, 0.3388], ["V", "2d", "1/3", "2/3", 0.1027], ["Sn", "2d", "1/3", "2/3", 0.7727]], "relaxed_in": "r²SCAN", "starting_structure": "a calculated one from the Alexandria database"}, "values": {"sites": {"Nb1": {"Vzz_1e21_V_per_m2": -0.73, "asymmetry": 0.0, "Vzz_axis": "along c (towards a neighbouring V)", "isotope": "93Nb", "quadrupole_coupling_size_MHz": 5.65, "highest_NQR_line_MHz": 0.941}, "Nb2": {"Vzz_1e21_V_per_m2": 3.65, "asymmetry": 0.0, "Vzz_axis": "along c (along its bonds to Sn and V)", "isotope": "93Nb", "quadrupole_coupling_size_MHz": 28.3, "highest_NQR_line_MHz": 4.71}, "V1": {"Vzz_1e21_V_per_m2": 0.1, "asymmetry": 0.0, "isotope": "51V", "quadrupole_coupling_size_MHz": 0.127, "highest_NQR_line_MHz": 0.027}, "V2": {"Vzz_1e21_V_per_m2": -0.42, "asymmetry": 0.0, "isotope": "51V", "quadrupole_coupling_size_MHz": 0.527, "highest_NQR_line_MHz": 0.113}, "Sn": {"Vzz_1e21_V_per_m2": -0.61, "asymmetry": 0.0}}}, "ground_state": {"method": "r²SCAN", "program": "dft", "energy_above_hull_meV_per_atom": 29, "magnetic_order": "antiferromagnetic"}, "notes_on_the_results": {"notes": ["By Löwdin's projections, Nb1's d orbitals hold 4.51 electrons, and dxy + dx²−y² − (dxz + dyz)/2 − dz² is +0.01, with z along the axis of Vzz; Nb2's d orbitals hold 4.49 electrons, and dxy + dx²−y² − (dxz + dyz)/2 − dz² is +0.17, with z along the axis of Vzz. These counts move charge from anions to cations, so they compare only between sites with like neighbours, and to about 0.03 electron. A positive imbalance makes Vzz more positive, but uneven p orbitals, which aren't counted, often outweigh it.", "At V1, V2 and Sn, a coarser mesh of k-points may change the gradient by up to a quarter, or by 0.04 × 10²¹ V/m² where it is small."]}, "run_times": {"this_property": ["r²SCAN single point with electric field gradients, 2 runs (9 atoms, spin-polarised): 2.0 min (1,536 k-points) and 3.4 min (3,087 k-points) on 16 vCPUs (Intel Xeon).", "r²SCAN single point (9 atoms, 726 k-points, spin-polarised): 40 s on 16 vCPUs (AMD EPYC).", "Together these used 97 vCPU-minutes."]}}